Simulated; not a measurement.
{"material": "amorphous Si₆₄N₃₆ at 2.818 g/cm³", "family": "covalent amorphous films", "design": {"base": "Si", "second": "N", "second_percent": 36, "third": null, "third_percent": 0, "fourth": null, "fourth_percent": 0, "packing": 105}, "nominal_atomic_percent": {"N": 36.0, "Si": 64.0}, "method": "One cell of this glass, which learned potentials quenched from the melt and DFT then relaxed. One cell's values scatter about the glass's. Springs hindered gas molecules from forming while it was hot, and where there is Si they also hinder any O from bonding to C or H. The density is an input. So fast a quench leaves far more dangling bonds than a real film has, and the composition may really crystallise or unmix. VASP then calculated the cells in r²SCAN+rVV10 at one k-point, without spin. A learned potential proposes how the ions follow a strain or a field, and directions in which it slides are pinned. That can leave one cell's modulus a fifth too high. The moduli are Voigt's averages, an upper bound. Neighbours are counted within 0.4 Å of the sum of their covalent radii but not across four-membered rings, and their means are over the atoms other than hydrogen. The mean bond length averages each kind of bond's median, and leaves out bonds to hydrogen. The formation energy is from the elements' crystals and molecules, with no correction. The electrons' responses are plain r²SCAN's. The spectrum is of independent electrons on a finer mesh, with the empty bands raised by HSE06's shift. The index is at 633 nm, from ε∞ in a finite field, with that spectrum's dispersion.", "check_against_measurements": {"summary": "Against measurements on deposited films, at their measured densities, this method's mean error, and its root-mean-square error in a change, were: Young's modulus 15% high and 31% (9 cases, and 4 with no value); index 31% high and 76% (10 cases, and 7 with no value); dielectric constant κ 4% low and 23% (13 cases, and 1 with no value). Over amorphous materials of all sorts, they were 1% high and 2% for 50 bond lengths, and 1% high and 13% for 53 coordination numbers. The index did no better than predicting no change. No formation energy or thermal conductivity was compared.", "properties": {"Young's modulus": {"bar": "missed, with an error in a change of 31%, against a bar of 22% and 143% for predicting no change", "least_change_taken_as_resolved": "37%"}, "dielectric constant κ": {"bar": "missed, with an error in a change of 23%, against a bar of 15% and 40% for predicting no change", "least_change_taken_as_resolved": "27%"}, "mean bond length": {"bar": "missed, with an error in a change of 2.7% among films, against a bar of 2% and 22% for predicting no change", "least_change_taken_as_resolved": "4%"}, "mean coordination number": {"bar": "missed, with an error in a change of 13% (15% among films), against a bar of 10% and 69% for predicting no change", "least_change_taken_as_resolved": "17%"}}, "failed": {"refractive index": "an error in a change of 76%, against a bar of 3.5% and 18% for predicting no change"}}, "atoms_in_the_cell": {"N": 36, "Si": 64}, "density_g_per_cm3": 2.818, "youngs_modulus_gpa": 198.0, "mean_coordination": 3.7, "mean_bond_length_angstrom": 2.001, "formation_energy_ev_per_atom": -0.542, "pressure_gpa": 1.029, "bulk_modulus_gpa": 135.617, "shear_modulus_gpa": 78.78, "failures": [], "structure_from_the_learned_potential": {"cubic_cell_side_angstrom": 11.069, "positions_angstrom": {"N": [[4.971, 1.892, 2.92], [1.953, 9.717, 5.823], [4.215, 9.256, 7.319], [11.027, 8.904, 9.509], [6.04, 0.342, 0.864], [6.687, 3.187, 0.991], [1.061, 10.273, 3.188], [1.793, 2.793, 1.005], [3.11, 6.434, 0.993], [4.599, 1.016, 7.507], [7.893, 1.546, 2.692], [0.966, 0.007, 0.234], [7.575, 9.099, 0.72], [4.099, 3.925, 0.277], [9.338, 10.172, 2.507], [1.903, 10.424, 8.525], [3.38, 10.92, 1.787], [6.484, 6.885, 1.881], [8.741, 0.597, 0.183], [10.733, 1.423, 2.182], [5.646, 2.423, 9.593], [2.807, 2.276, 9.378], [10.499, 0.545, 8.968], [3.254, 8.136, 9.595], [4.006, 0.047, 4.846], [4.206, 2.863, 5.353], [4.19, 10.871, 9.941], [10.6, 2.512, 10.752], [5.89, 4.547, 3.843], [6.247, 5.274, 10.231], [4.81, 8.877, 0.715], [8.548, 2.604, 8.967], [2.155, 1.643, 3.476], [1.978, 8.592, 1.079], [2.177, 1.431, 6.641], [3.263, 4.162, 2.949]], "Si": [[2.609, 3.431, 10.663], [9.183, 0.71, 1.908], [3.662, 9.513, 5.617], [9.193, 8.821, 1.437], [9.42, 4.189, 8.809], [6.36, 4.368, 7.126], [7.17, 9.851, 8.763], [5.671, 3.7, 10.745], [10.063, 8.587, 5.978], [6.596, 9.32, 3.968], [3.419, 9.703, 8.839], [0.079, 7.856, 8.081], [9.607, 7.137, 3.059], [6.355, 1.739, 1.877], [7.211, 6.1, 0.439], [7.255, 4.179, 4.888], [8.039, 1.911, 4.418], [1.779, 10.188, 1.58], [4.552, 10.602, 0.55], [8.101, 4.193, 1.376], [10.177, 7.948, 10.646], [0.76, 7.011, 3.887], [10.35, 0.514, 7.196], [8.9, 6.377, 8.129], [1.517, 5.238, 9.6], [6.524, 7.653, 5.595], [6.942, 2.483, 8.36], [4.051, 4.01, 6.707], [0.06, 3.868, 4.133], [5.707, 8.346, 7.671], [1.446, 10.947, 6.939], [3.907, 5.05, 1.581], [0.553, 1.658, 0.72], [0.597, 10.509, 9.665], [4.286, 1.401, 9.174], [0.949, 5.404, 5.658], [7.063, 0.035, 5.353], [2.389, 7.023, 8.464], [4.603, 3.378, 3.778], [9.487, 1.512, 9.941], [6.2, 8.56, 1.691], [3.405, 7.96, 0.254], [2.24, 2.789, 7.764], [9.923, 4.096, 11.056], [4.353, 7.339, 4.712], [7.921, 7.833, 10.102], [1.601, 6.992, 1.712], [0.12, 5.981, 0.242], [5.422, 5.982, 2.927], [8.612, 10.139, 6.879], [9.043, 4.89, 3.478], [6.496, 6.155, 8.699], [6.269, 0.525, 7.405], [3.774, 1.329, 6.008], [10.292, 1.886, 5.209], [0.901, 9.197, 4.559], [7.341, 10.68, 11.004], [8.664, 6.612, 5.773], [3.656, 0.754, 3.238], [1.896, 3.169, 2.707], [0.596, 0.85, 3.564], [3.108, 6.091, 6.296], [0.434, 4.284, 7.758], [8.878, 9.245, 3.936]]}}, "structure_relaxed_by_dft": {"cubic_cell_side_angstrom": 11.069, "positions_angstrom": {"N": [[4.957, 1.876, 2.915], [1.961, 9.743, 5.826], [4.222, 9.244, 7.313], [11.024, 8.86, 9.602], [6.021, 0.326, 0.874], [6.672, 3.165, 0.989], [1.026, 10.273, 3.19], [1.797, 2.796, 0.985], [3.094, 6.415, 1.014], [4.589, 0.997, 7.496], [7.881, 1.526, 2.685], [0.967, 11.061, 0.239], [7.533, 9.09, 0.718], [4.115, 3.935, 0.246], [9.326, 10.178, 2.479], [1.888, 10.386, 8.53], [3.358, 10.901, 1.78], [6.465, 6.884, 1.913], [8.726, 0.601, 0.17], [10.729, 1.425, 2.157], [5.652, 2.429, 9.557], [2.817, 2.282, 9.359], [10.508, 0.512, 8.965], [3.247, 8.119, 9.593], [4.003, 0.046, 4.839], [4.217, 2.866, 5.348], [4.18, 10.868, 9.935], [10.601, 2.498, 10.725], [5.884, 4.526, 3.822], [6.315, 5.262, 10.245], [4.792, 8.861, 0.697], [8.565, 2.576, 8.921], [2.148, 1.634, 3.444], [1.96, 8.562, 1.098], [2.178, 1.444, 6.638], [3.27, 4.151, 2.924]], "Si": [[2.618, 3.433, 10.646], [9.179, 0.711, 1.886], [3.671, 9.529, 5.626], [9.151, 8.768, 1.503], [9.423, 4.163, 8.783], [6.42, 4.427, 7.127], [7.147, 9.901, 8.753], [5.69, 3.696, 10.725], [10.141, 8.749, 6.082], [6.541, 9.352, 3.92], [3.424, 9.691, 8.834], [0.065, 7.869, 8.119], [9.545, 7.093, 3.298], [6.339, 1.721, 1.878], [7.235, 6.076, 0.495], [7.256, 4.15, 4.872], [8.043, 1.906, 4.411], [1.753, 10.165, 1.588], [4.531, 10.589, 0.544], [8.098, 4.13, 1.381], [10.111, 7.887, 10.678], [0.755, 7.042, 3.933], [10.339, 0.529, 7.205], [8.97, 6.344, 8.014], [1.521, 5.235, 9.618], [6.569, 7.721, 5.57], [6.942, 2.51, 8.317], [4.117, 4.015, 6.703], [0.074, 3.846, 4.109], [5.747, 8.365, 7.656], [1.444, 10.962, 6.956], [3.937, 5.038, 1.572], [0.557, 1.652, 0.699], [0.591, 10.468, 9.685], [4.293, 1.392, 9.159], [0.993, 5.38, 5.632], [7.066, 0.036, 5.322], [2.371, 7.016, 8.458], [4.594, 3.363, 3.766], [9.486, 1.49, 9.924], [6.155, 8.556, 1.715], [3.384, 7.94, 0.258], [2.273, 2.81, 7.748], [9.9, 4.074, 11.046], [4.376, 7.352, 4.727], [7.852, 7.895, 10.258], [1.572, 6.96, 1.719], [0.101, 5.95, 0.234], [5.422, 5.976, 2.956], [8.576, 10.212, 6.897], [9.043, 4.812, 3.449], [6.569, 6.215, 8.738], [6.272, 0.543, 7.382], [3.781, 1.332, 6.002], [10.302, 1.889, 5.197], [0.879, 9.223, 4.588], [7.32, 10.702, 10.99], [8.803, 6.857, 5.685], [3.643, 0.738, 3.229], [1.894, 3.167, 2.691], [0.581, 0.863, 3.549], [3.139, 6.064, 6.295], [0.452, 4.296, 7.762], [8.831, 9.325, 3.942]]}}, "run_times": ["melt and quenches on learned NEPs in LAMMPS, and an anneal on PET-MAD-S 1.6, 6 runs (100 atoms): 5,104 to 5,526 s each on 4 vCPUs (AMD EPYC).", "r²SCAN+rVV10 relaxation in VASP, 6 runs (100 atoms): 279 to 1,098 s each on 16 vCPUs (AMD EPYC, Intel Xeon).", "r²SCAN response to a field in VASP, 3 runs (100 atoms): 1,271 to 2,098 s each on 16 vCPUs (AMD EPYC, Intel Xeon).", "r²SCAN+rVV10 force constants in VASP, 3 runs (100 atoms): 350 to 580 s each on 16 vCPUs (AMD EPYC).", "r²SCAN+rVV10 elastic constants in VASP, 6 runs (100 atoms): 695 to 1,560 s each on 16 vCPUs (AMD EPYC, Intel Xeon).", "HSE06 levels in VASP, 4 runs (100 atoms): 87 to 121 s each on 16 vCPUs (AMD EPYC, Intel Xeon).", "r²SCAN optical spectrum in VASP, 4 runs (100 atoms): 350 to 934 s each on 16 vCPUs (AMD EPYC).", "r²SCAN response to a field in VASP, with no result: 2,939 s on 16 vCPUs (Intel Xeon)."]}